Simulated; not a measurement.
{"step": "CCH2CH2C* → CCH2CHC* + H*", "face": "Ir(111)", "about": "Part of a network of reactions for the thermal atomic layer deposition of Ir on itself. The slab was cut from the crystal at rev-vdW-DF2's lattice (a = 3.859 Å), and is 11.1 Å thick, with its lowest 67% of atoms held. In rev-vdW-DF2's tests of this slab with Cl, CO and an adatom, a finer k-mesh than the energies' moved an energy of adsorption by up to 0.02 eV (1.0%), a wider cell (where the site was the same) by 0.05 eV (2.3%), and more held layers by 0.06 eV (2.9%), where the percentages are of those energies' mean size.", "method": "Plane-wave PAW DFT in our DFT code. rev-vdW-DF2 made the structures and vibrations, from starts that learned potentials proposed, and r²SCAN+rVV10, optB88-vdW and RPBE are single points on those structures. optB88-vdW is close kin to rev-vdW-DF2, so their agreement shows little, and RPBE has no dispersion, so it binds large fragments too weakly. A star marks what is adsorbed. Each fragment is alone in its cell on a clean face, where a film that grows is crowded and rough. Energies are electronic, with no zero-point energy unless they say so. The slab is Ir96, with its lowest 64 atoms held, in a cell of 1.03 nm² by 27.5 Å, with a dipole correction. Its k-mesh is 2×2 shifted for structures and 3×3 shifted for energies, which are extrapolated from a Gaussian smearing of 0.2 eV. Each energy had a search for lower electronic states. rev-vdW-DF2's also tested for a magnet, and the other methods have spin only where it found one. Wavenumbers are with the slab held still, so by the reduced mass the stretch of a bond to one of its atoms is too low, by up to about half where that atom is much the lighter. Reactants and products are each at their lowest found, and apart, from runs that aren't among those timed here. Atoms count as bonded within 1.22 times the sum of their covalent radii plus 0.1 Å, and hollows of different stacking aren't told apart.", "search": "The learned potential PET-MAD began 18 scans and 40 guesses with the bonds half made, and refined the lowest, which it also tried at 24 other places. Another learned potential climbed from 32 copies of the lowest tops. DFT tried 2 of the lowest paths, and a lower one may exist. Moves between sites and conformers are taken to be faster than the step. One calculator jumped between all these structures, which is the likely cause of any warning on its trajectory's energy.", "known_errors": ["Against 15 barriers of small molecules on Ru, Rh, Ir and NiAl, derived from measurements (three are those of functionals that match molecular beams, one of them RPBE), the mean absolute error was 0.41 eV (46% of the mean size) in rev-vdW-DF2, 0.50 (55%) in r²SCAN+rVV10, 0.35 (39%) in optB88-vdW and 0.16 (18%) in RPBE. On average rev-vdW-DF2 put the 7 from the gas 0.56 eV (77%) too low, the 5 splittings on the surface 0.29 eV (31%) too low and the 3 recombinations 0.28 eV (22%) too high. In rev-vdW-DF2, 29 differences between them of over 0.2 eV (0.87 on average) were 58% off, and 86% had the right sign. So rev-vdW-DF2 missed our pass mark (0.2 eV and 25%, with differences under 50% off and 85% right in sign). RPBE met it. Trends between faces are barely tested. No measured case had a halogen, a precursor or a large ligand, or was on Mo or a silicide.", "A random 162 steps were searched again on PET-MAD alone, about three times as hard and from another seed. In rev-vdW-DF2 its top was over 0.1 eV lower (about 14% of a typical barrier) in 24, and that much higher in 11. Only 10 of the lower ones were converged saddles that lead to the products, and those were at most 0.5 eV lower.", "As a test of the program alone, VASP made r²SCAN+rVV10 single points on the same structures for 1099 steps of smaller fragments without spin. Its barriers differed from our DFT code's by a mean 0.004 eV (0.6% of their mean size), and by at most 0.03."], "outcome": "The top is a saddle that was converged on DFT's forces, with a negative curvature along its mode. DFT relaxations from its two sides gave the structures before and after it. Those could stop at 0.05 eV/Å, so either may be a shelf and no true minimum.", "top_above_the_reactants_eV": {"rev-vdW-DF2": 0.99, "r²SCAN+rVV10": 0.93, "optB88-vdW": 1.08, "RPBE": 1.15, "range": "0.22 eV, 21% of their mean size (0.15 eV without RPBE)"}, "reaction_energy_eV": {"rev-vdW-DF2": 0.28, "r²SCAN+rVV10": 0.16, "optB88-vdW": 0.35, "RPBE": 0.43, "range": "0.27 eV, 89% of their mean size (0.19 eV without RPBE)", "signs": "agree"}, "rates": {"about": "By transition-state theory, at kT/h over the highest in free energy of the top and the two sides, with no tunnelling, diffusion or count of equivalent paths. Where two fragments meet, a constant is per site, and is to be multiplied by both coverages. The adsorbate's atoms vibrate harmonically on a rigid slab, with imaginary modes and those under 50 cm⁻¹ raised to that, which understates the entropy of what is loosely bound.", "°C": [200, 300, 400], "forward": {"rev-vdW-DF2_zero_point_change_to_the_top_eV": -0.15, "rev-vdW-DF2_prefactor_over_the_top_at_300_°C_per_s": "5.3e+12", "log10_rate_constant_per_s": {"rev-vdW-DF2": [3.7, 5.4, 6.5], "r²SCAN+rVV10": [4.4, 5.9, 6.9], "optB88-vdW": [2.8, 4.6, 5.9], "RPBE": [2.1, 4.0, 5.3], "range": [2.3, 1.9, 1.6], "range_without_RPBE": [1.6, 1.3, 1.0]}}, "backward": {"rev-vdW-DF2_zero_point_change_to_the_top_eV": -0.03, "rev-vdW-DF2_prefactor_over_the_top_at_300_°C_per_s": "6.3e+12", "log10_rate_constant_per_s": {"rev-vdW-DF2": [5.5, 6.8, 7.7], "r²SCAN+rVV10": [4.9, 6.3, 7.3], "optB88-vdW": [5.4, 6.7, 7.6], "RPBE": [5.5, 6.8, 7.7], "range": [0.6, 0.5, 0.4], "range_without_RPBE": [0.6, 0.5, 0.4]}}}, "in_rev-vdW-DF2": {"apart": {"CCH2CH2C*": "C to 3 Ir (×2)", "CCH2CHC*": "C to 3 Ir (×2); C to 1 Ir", "H*": "H to 1 Ir"}, "along_the_path": {"before": {"eV_against_the_top_on_the_structures_mesh": -1.01, "parting_C2–H3_Å": 1.1, "bonded": "C to 3 Ir (×2)"}, "top": {"eV_against_the_top_on_the_structures_mesh": 0.0, "parting_C2–H3_Å": 1.63, "bonded": "C to 3 Ir (×2); C to 1 Ir; H to 1 Ir"}, "after": {"eV_against_the_top_on_the_structures_mesh": -0.47, "parting_C2–H3_Å": 2.86, "bonded": "C to 3 Ir (×2); C to 1 Ir; H to 3 Ir"}}, "at_the_top": {"bonds_to_the_slab_Å": {"C1–Ir(s)": [1.97, 2.0, 2.13], "C2–Ir(s)": [2.42], "H3–Ir(s)": [1.67], "C8–Ir(s)": [2.0, 2.04, 2.07]}, "own_bonds_Å": {"C1–C2": 1.43, "C2–H4": 1.1, "C2–C5": 1.54, "C5–H6": 1.1, "C5–H7": 1.11, "C5–C8": 1.52}, "bader_charge_e": -0.52, "bader_charges_e": {"C1": -0.37, "C2": -0.01, "H3": -0.0, "H4": 0.09, "C5": 0.07, "H6": 0.04, "H7": 0.05, "C8": -0.38}, "work_function_eV": {"clean": 5.75, "with_it": 4.77}, "d_band_centre_of_the_bonded_atoms_when_clean_eV": -2.13, "largest_move_of_a_slab_atom_Å": 0.24, "wavenumbers_cm-1": "754i 190 262 292 409 425 456 499 513 589 719 867 892 975 1033 1101 1147 1196 1305 1392 1858 2905 2972 3032", "structure_Å": "C1 0.00 0.00 1.30; C2 -0.48 -0.83 2.37; H3 -1.83 -1.50 1.76; H4 -1.04 -0.39 3.21; C5 0.46 -2.02 2.65; H6 -0.06 -2.85 3.16; H7 1.25 -1.64 3.32; C8 1.04 -2.43 1.31; Ir(s) -1.60 -0.91 0.22; Ir(s) 1.28 -0.86 0.03; Ir(s) -0.16 1.55 0.10; Ir(s) -0.22 -3.32 0.02; Ir(s) 2.56 -3.26 0.18"}}, "run_times": ["a search for a fragment's poses with the learned potential PET-MAD (104 atoms): 785 s on 16 vCPUs (AMD EPYC).", "a search for a step's saddles with the learned potential PET-MAD (104 atoms): 910 s on 16 vCPUs (AMD EPYC).", "rev-vdW-DF2 search for a saddle and its ends in our DFT code, with the learned potential PET-MAD choosing the steps (104 atoms): 1,267 s on 16 vCPUs (AMD EPYC).", "rev-vdW-DF2 relaxation of a slab in our DFT code (96 atoms): 58 s on 16 vCPUs (AMD EPYC).", "rev-vdW-DF2 single point on a slab in our DFT code, with a search for lower electronic states, 3 runs (96 to 104 atoms): 30 to 683 s each on 16 vCPUs (AMD EPYC).", "r²SCAN+rVV10 single point on a slab in our DFT code, with a search for lower electronic states, 2 runs (96 to 104 atoms): 206 to 323 s each on 16 vCPUs (AMD EPYC).", "optB88-vdW single point on a slab in our DFT code, with a search for lower electronic states, 2 runs (96 to 104 atoms): 52 to 83 s each on 16 vCPUs (AMD EPYC).", "RPBE single point on a slab in our DFT code, with a search for lower electronic states, 2 runs (96 to 104 atoms): 39 to 73 s each on 16 vCPUs (AMD EPYC).", "searches for saddles and their ends with a learned potential, and not DFT (104 atoms): 25 s on one shared H100.", "rev-vdW-DF2 force constants of an adsorbate by finite differences in our DFT code, 2 runs (104 atoms): 640 to 782 s each on 16 vCPUs (AMD EPYC)."]}